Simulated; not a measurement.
{"formula": "CeHBr2", "space_group": "R3m", "property": "band gap", "method": {"name": "HSE06, without phonons or spin–orbit coupling", "program": "dft", "known_error": "We have no test on such magnets, and in our tests on 44 magnetic insulators of 3d metals HSE06 missed the measured gap by 0.7 eV on average."}, "notes": ["Whether the gap is direct is judged in the zone of the magnetic cell, which is 4 times as large as the crystal's primitive cell and folds its bands.", "The remaining notes are on the crystal's structure and ground state.", "r²SCAN leaves the 4f electron of trivalent Ce at the Fermi level, which can make an insulator a metal. A partly filled 4f shell has several states in r²SCAN, and a calculation can end in one that is up to 0.1 eV per atom above the lowest.", "r²SCAN+rVV10 can choose the wrong magnetic order, or give one to a crystal that really has none."], "caution": "The crystal's structure or ground state is in some doubt; see the notes after the results.", "structure": {"cell": {"a": 4.033, "c": 20.999}, "sites": [["Ce", "3a", 0, 0, 0], ["H", "3a", 0, 0, 0.3333], ["Br", "3a", 0, 0, 0.5741], ["Br", "3a", 0, 0, 0.7592]], "relaxed_in": "r²SCAN+rVV10", "starting_structure": "a calculated one from the Open Quantum Materials Database"}, "values": {"band_gap_eV": 4.17, "gap_type": "indirect", "least_direct_gap_eV": 4.21}, "ground_state": {"method": "r²SCAN+rVV10", "program": "dft", "energy_above_hull_meV_per_atom": 0, "band_gap_eV": 0.92, "magnetic_order": "antiferromagnetic", "kind_of_order_is_decided_in_this_method": false}, "notes_on_the_results": {"notes": ["The remaining notes are on the crystal's structure and ground state.", "The magnetic order is undecided, since the states that were compared may fill their orbitals differently."]}, "run_times": {"this_property": ["HSE06 single point with band energies (16 atoms, 3×3×3 k-mesh, bands at 10 k-points, spin-polarised): 37 min on 16 vCPUs (AMD EPYC)."]}}